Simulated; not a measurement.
{"formula": "Tl2AuCl4", "space_group": "P4/mmm", "property": "relaxed structure and formation energy", "method": {"name": "r²SCAN+rVV10", "program": "our DFT code"}, "notes": ["A learned potential took the relaxation's first steps, and DFT finished it. No distortion of lower symmetry was looked for, except any that an order of spins or orbitals brings, so the crystal may be unstable against one.", "The values with spin–orbit coupling rest on a further run, with no atom moved and the spins started along c. All the others leave it out. In our tests on six compounds, our DFT code and VASP differed by 0.01 eV per atom on average in the coupling's effect on the formation energy.", "The hull is built from a list of measured and predicted phases of these elements, in the same method. Most of those were relaxed by a learned potential and then loosely by DFT, which in a few left the potential's cell as it was.", "In our tests the cohesive energies of 22 transition metals missed by 0.4 eV per atom on average, and a compound carries its elements' errors in proportion.", "Without spin–orbit coupling, which lowers free atoms of Tl, Pb, Bi and Po, the cohesive energy is too high.", "Through its 8 Cl, Tl shares faces with 2 Tl, edges with 4 Tl and 4 Au, and corners with 8 Tl. Through its 4 Cl, Au shares edges with 8 Tl.", "The formation energy is relative to hcp Tl, fcc Au and Cl₂ molecules.", "Our list of phases has no other structure of this formula, so none was compared.", "Its gap is called direct or indirect in the zone of the magnetic cell, which is twice as large as the crystal's primitive cell and folds its bands.", "Without a U, the gap in r²SCAN+rVV10 of a compound with moments on an open d shell can be several times too narrow.", "r²SCAN+rVV10 can choose the wrong magnetic order, or give one to a crystal that really has none."], "structure": {"cell": {"a": 7.233, "c": 4.031}, "sites": [["Tl", "2e", 0, 0.5, 0.5], ["Au", "1a", 0, 0, 0], ["Cl", "4j", 0.2379, 0.2379, 0]], "relaxed_in": "r²SCAN+rVV10", "before_relaxation": {"source": "a calculated one from the Alexandria database", "space_group": "P4/mmm", "cell": {"a": 7.373, "c": 4.238}, "sites": [["Tl", "2e", 0, 0.5, 0.5], ["Au", "1a", 0, 0, 0], ["Cl", "4j", 0.2357, 0.2357, 0]]}}, "values": {"formation_energy_eV_per_atom": -0.87, "energy_above_hull_meV_per_atom": 58, "cohesive_energy_eV_per_atom": 2.84, "band_gap_eV": 0.78, "gap_is_direct": false, "least_direct_gap_eV": 0.83, "density_g_per_cm3": 5.89, "volume_Å3_per_atom": 30.12, "magnetic_order": "antiferromagnetic", "kind_of_order_is_decided_in_this_method": true, "net_moment_μB_per_formula_unit": 0.0, "formation_energy_with_spin_orbit_eV_per_atom": -0.816, "band_gap_with_spin_orbit_eV": 0.76, "dimensions_of_bonding": 3, "is_polar": false, "nearest_neighbours_Å": {"Au–Cl": 2.43, "Tl–Cl": 3.26}, "neighbours": {"Tl": "8 Cl at 3.26 Å [TlCl₈ cube]", "Au": "4 Cl at 2.43 Å [AuCl₄ square]", "Cl": "1 Au at 2.43 Å and 4 Tl at 3.26 Å"}, "lowest_mixture_of_other_formulas": [{"formula": "Tl2Cl3", "space_group": "Pnma", "share_of_atoms": 0.571, "formation_energy_eV_per_atom": -1.147, "structure_is_from": "the Materials Project"}, {"formula": "TlAuCl4", "space_group": "C2/c", "share_of_atoms": 0.343, "formation_energy_eV_per_atom": -0.794, "structure_is_from": "the Materials Project"}, {"formula": "Au", "share_of_atoms": 0.086}], "energy_above_that_mixture_meV_per_atom": 58}, "notes_on_the_results": {"on_the_method": {"known_error": "On compounds with a large volume per atom in our tests, it missed measured formation enthalpies by 0.06 eV per atom and volumes by 1.7% on average. Its competing phases and elements may have used any of our builds. Put on one zero, their energies agreed within 0.13 meV per atom in nine of ten, but about one magnetic run in fifty ended in another state."}}, "run_times": {"relaxation_and_ground_state": ["The learned potential PET-MAD, first guess at the structure, which DFT may not use (7 atoms): 10 s on 4 vCPUs (AMD EPYC).", "Our DFT code, r²SCAN+rVV10 single point, 11 runs: from 4 s (7 atoms, 80 k-points, light settings) to 22 s (14 atoms, 54 k-points, spin-polarised, light settings) on 4 vCPUs, summing to 2.4 min.", "Our DFT code, r²SCAN+rVV10 single point (14 atoms, 48 k-points, spin-polarised, light settings): 11 s on 16 vCPUs (Intel Xeon).", "Our DFT code, r²SCAN+rVV10 relaxation, 3 runs (spin-polarised): from 11 s (7 atoms, 225 k-points, 6 steps) to 14 s (14 atoms, 96 k-points, 4 steps) on 16 vCPUs (Intel Xeon), summing to 37 s.", "Our DFT code, r²SCAN+rVV10 single point with band energies, 3 runs (14 atoms, spin-polarised): from 8 s (96 k-points, bands at 20 k-points) to 19 s (96 k-points, bands at 38 k-points) on 16 vCPUs (Intel Xeon), summing to 37 s.", "Our DFT code, r²SCAN+rVV10+SOC single point with band energies (14 atoms, 3×3×3 k-mesh, bands at 9 k-points): 52 s on 16 vCPUs (Intel Xeon).", "Together these used 47 vCPU-minutes."]}}